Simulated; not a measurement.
{"material": "amorphous Si₈₁Al₁₀B₉ oxynitride with 75% N", "nominal_atomic_percent": {"Al": 4.19, "B": 3.77, "N": 43.56, "O": 14.52, "Si": 33.96}, "how_its_cells_were_made": "The learned potential PET-MAD-S 1.6 cooled 6 melts of about 99 atoms (starting temperature 4000 to 4400 K) at 110 to 120 K/ps, with its pressure corrected to DFT's, to 45% of their starting temperature, and then to 300 K in a few ps. VASP, in r²SCAN+rVV10 without spin, then relaxed each glass's atoms and volume at 0 K. Springs kept the hot anions from pairing. So fast a quench leaves more disorder than a real glass has, and the composition may really crystallise or unmix.", "caution": "Some of these results are doubtful; see the notes after them.", "cells": 6, "density": {"method": "The volume that VASP's r²SCAN+rVV10 gave after the learned potential's quench.", "known_error": "It was 4% from the measured density (root mean square) in 45 oxide glasses and dense films.", "g_per_cm3": 2.92}, "thermal_conductivity": {"method": "Calculated by the harmonic theory of Allen and Feldman, in r²SCAN+rVV10 without spin, by our plane-wave PAW DFT code. That relaxed each cell's atoms again at its volume, to 0.003 eV/Å, and found its force constants by perturbation theory, at 500 eV and Γ. They were interpolated to 4×4×4 wavevectors, with the long-ranged forces of the Born charges. A mode's diffusivity sums its couplings to the others by the heat flux, and we gave that sum's delta function a Gaussian's standard deviation of 1.8 to 1.9 meV, which is four spacings of the lower half of the modes. The modes have Bose–Einstein statistics, and the structure is frozen at every temperature. Anharmonicity, the long free paths of sound waves, any electrons' heat and a film's interfaces are left out.", "known_error": "It usually reads low, and it failed its check on films. For about 55 bulk oxide glasses at room temperature, it gave a median 0.8 of the measured value, and 0.65 to 1.1 for eight in ten. About a quarter of those were measured as diffusivities, which we multiplied by our own heat capacities. For 19 oxide and nitride films the median was 0.8 too, but that range was 0.5 to 1.6, and it predicted the changes between one laboratory's films no better than assuming none. In–Zn and In–Ga–Zn oxides read 0.45 to 0.75, and no oxide of Hf or Zr could be checked. Other temperatures are nearly unchecked, and the cold values can be much lower still, as Si₃N₄'s was at 100 K.", "numerical_tests": "In tests on three to fourteen oxide cells each, other k-points, a higher cutoff or HSE06 moved the value at 300 K by under 2%. Twice the atoms moved Al₂O₃'s by 2%, and SiO₂'s by −1 ± 8%. VASP's force constants, with our own sum, agreed within 3% in two cells.", "cautions": ["Some of these results are doubtful; see the notes after them."], "at_300_k_w_per_m_k": 1.32, "its_standard_error_over_the_cells": 0.02, "by_cell_at_300_k_w_per_m_k": {"1": 1.31, "2": 1.28, "3": 1.28, "4": 1.3, "5": 1.35, "6": 1.39}, "thermal_diffusivity_at_300_k_mm2_per_s": 0.637, "by_temperature_w_per_m_k": {"100 K": 0.484, "150 K": 0.782, "200 K": 1.01, "250 K": 1.19, "300 K": 1.32, "400 K": 1.5, "500 K": 1.61, "600 K": 1.67}, "notes_on_the_results": {"cautions": ["In every cell, halving or doubling the Gaussian changes the value at 100 K by 14 to 17%."]}}, "minimum_thermal_conductivity": {"method": "Cahill and Pohl's formula, for comparison, with the speeds of sound from Voigt's averages of VASP's r²SCAN+rVV10 elastic constants. For those a learned potential proposed how the ions follow a strain.", "known_error": "For about 75 oxides and nitrides, the value at 300 K was a median 1.0 times the measured one, and 0.7 to 1.6 for eight in ten. Such cells' Young's moduli average about a fifth under the measured ones, so the speeds are probably a tenth low.", "longitudinal_and_transverse_speeds_km_per_s": [9.49, 5.46], "at_300_k_w_per_m_k": 1.5, "at_high_temperature_w_per_m_k": 2.3}, "thermodynamics": {"method": "Our harmonic sums over the same r²SCAN+rVV10 modes of our DFT code, at constant volume.", "known_error": "They weren't checked against measurements. They leave out anharmonicity, expansion, the glass transition and the configurational entropy.", "heat_capacity_j_per_g_k": {"100 K": 0.174, "150 K": 0.329, "200 K": 0.474, "250 K": 0.601, "300 K": 0.708, "400 K": 0.871, "500 K": 0.98, "600 K": 1.05}, "vibrational_entropy_at_300_k_j_per_k_and_mole_of_atoms": 10.4, "zero_point_energy_mev_per_atom": 111.0}, "vibrations": {"method": "Our sums over the same harmonic r²SCAN+rVV10 modes and Allen–Feldman diffusivities of our DFT code, with the cells pooled. A participation ratio is 1 where all atoms share a mode's energy equally.", "known_error": "They weren't checked against measurements. In four cells of various glasses, VASP's wavenumbers agreed within about 5 cm⁻¹ (root mean square). So small a cell describes the lowest band poorly, and overstates a localised mode's participation ratio.", "columns": ["per cent of the modes", "their mean diffusivity in mm²/s", "per cent of the conductivity at 300 K", "their mean participation ratio at Γ", "per cent of the infrared intensity at Γ, by the Born charges of every cell"], "by_wavenumber_per_cm": {"0 to 100": [1.0, 2.742, 7.3, 0.24, 0.0], "100 to 200": [7.7, 0.975, 20.1, 0.45, 0.5], "200 to 300": [11.6, 0.774, 22.5, 0.48, 1.3], "300 to 400": [13.1, 0.686, 20.3, 0.48, 3.0], "400 to 500": [11.9, 0.546, 12.7, 0.47, 7.0], "500 to 600": [8.9, 0.475, 6.9, 0.44, 5.4], "600 to 700": [8.7, 0.37, 4.3, 0.37, 7.0], "700 to 800": [8.5, 0.232, 2.1, 0.29, 12.8], "800 to 900": [8.0, 0.205, 1.3, 0.23, 22.1], "900 to 1000": [8.1, 0.235, 1.2, 0.21, 18.7], "1000 to 1100": [6.3, 0.256, 0.8, 0.19, 9.9], "1100 to 1200": [3.8, 0.215, 0.3, 0.11, 5.7], "1200 to 1300": [1.6, 0.106, 0.0, 0.05, 2.3], "1300 to 1400": [0.4, 0.062, 0.0, 0.03, 1.5], "1400 to 1500": [0.4, 0.04, 0.0, 0.02, 1.4], "1600 to 1700": [0.1, 0.031, 0.0, 0.02, 0.3], "1800 to 1900": [0.1, 0.027, 0.0, 0.02, 0.4], "1900 to 2000": [0.1, 0.022, 0.0, 0.02, 0.3]}}, "dielectric_response": {"method": "Perturbation theory in r²SCAN+rVV10 by our DFT code, on a shifted 2×2×2 mesh, with the ions' part from the harmonic modes at Γ. One soft mode can dominate that part in a cell, so these are medians over every cell.", "known_error": "These weren't themselves checked against measurements. In 356 oxide cells both constants were a median 2% above those of a method in VASP, whose static constant erred by about 25% against measured oxides. That one was 1.6 to 1.8 times too high for five of nine films with much La or Zr, and only 0.4 to 0.6 of the four highest measured constants, those of Nb₂O₅, SrTa₂O₆, LaLuO₃ and a bismuth borate.", "electronic_dielectric_constant": 3.66, "static_dielectric_constant": 7.71, "mean_born_charges_e": {"Al": 2.77, "B": 2.1, "N": -2.34, "O": -2.0, "Si": 3.28}}, "notes_on_the_results": {"caution": ["In these cells, as last relaxed in r²SCAN+rVV10 by our DFT code, boron has only two neighbours within 2 Å at 2 of 22 sites. The learned potential's fast quench often leaves such atoms, which a real glass needn't have. In r²SCAN+rVV10, cells with them typically have a harmonic mode at 1,800 to 2,100 cm⁻¹, which cells without them lack."]}, "run_times": ["r²SCAN+rVV10 relaxation, perturbation theory with a field and Allen–Feldman sums in our DFT code, 6 runs (98 to 100 atoms): 323 to 393 s each on 16 vCPUs (AMD EPYC)."]}